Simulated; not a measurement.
{"formula": "La2ScPd3Sn4", "space_group": "P-4m2", "property": "Bader charges", "method": {"name": "r²SCAN, with Bader's analysis of the density", "program": "our DFT code", "known_error": "In our tests on over 100 crystals, our DFT code's and VASP's mean charges of an element differed by 0.01 e in the median, and by about 0.3 e at most, in perchlorates, where our DFT code's match a calculation with all the electrons."}, "notes": ["Sites are numbered by element in the order of the structure's list, and are given only where an element's atoms differ by 0.05 e or more.", "A Bader charge is not an oxidation state: in a salt it's usually smaller, and in an alloy it also counts how the atoms share the space.", "Our own script averages the atoms' charges, and gives any maximum of the density on a bond between two like atoms of a non-metal or metalloid to those atoms.", "Electrons between the atoms, as in an electride, count as an atom's unless the density has a maximum there.", "The values leave out spin–orbit coupling."], "values": {"mean_charges_e": {"La": 1.57, "Sc": 1.51, "Pd": -1.04, "Sn": -0.38}, "charges_of_unlike_sites_e": {"Sn1": 0.16, "Sn2": 0.15, "Sn3": -0.92}, "mean_basin_volumes_Å3": {"La": 23.9, "Sc": 12.6, "Pd": 24.2, "Sn": 26.1}}, "structure": {"cell": {"a": 4.458, "c": 11.941}, "sites": [["La", "2g", 0, 0.5, 0.2612], ["Sc", "1a", 0, 0, 0], ["Pd", "1b", 0.5, 0.5, 0], ["Pd", "2g", 0, 0.5, 0.6285], ["Sn", "1c", 0.5, 0.5, 0.5], ["Sn", "1d", 0, 0, 0.5], ["Sn", "2g", 0, 0.5, 0.8508]], "relaxed_in": "r²SCAN", "starting_structure": "a calculated one from the Alexandria database"}, "ground_state": {"method": "r²SCAN", "program": "our DFT code", "energy_above_hull_meV_per_atom": 49, "magnetic_order": "none"}, "run_times": {"this_property": ["Our DFT code, r²SCAN single point with Bader charges (10 atoms, 384 k-points): 47 s on 4 vCPUs (AMD EPYC)."]}}